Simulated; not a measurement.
{"formula": "NaAg2RuBr8", "space_group": "P2/m", "property": "band gap", "method": {"name": "HSE06, without phonons or spin–orbit coupling", "program": "dft", "known_error": "In our tests HSE06 left no gap in two magnets that are measured to have one of about 1 eV or more."}, "notes": ["The calculation keeps the crystal's symmetry, so it could miss a gap that needs orbitals or charges to order, or atoms to pair.", "Spin–orbit coupling, which is left out, can open a gap in a partly filled 4d or 5d shell.", "The remaining notes are on the crystal's structure and ground state.", "Without a U, r²SCAN+rVV10 can turn an insulating oxide or halide with moments into a metal.", "r²SCAN+rVV10 can give a metal moments that are too large, or that the real one lacks, and can choose the wrong order."], "caution": "The crystal's structure or ground state is in some doubt; see the notes after the results.", "structure": {"cell": {"a": 6.423, "b": 7.982, "c": 6.822, "beta": 113.11}, "sites": [["Na", "1a", 0, 0, 0], ["Ag", "2k", 0, 0.2355, 0.5], ["Ru", "1b", 0, 0.5, 0], ["Br", "2m", 0.2695, 0, 0.7475], ["Br", "2n", 0.2198, 0.5, 0.7688], ["Br", "4o", 0.2593, 0.2842, 0.2323]], "relaxed_in": "r²SCAN+rVV10", "starting_structure": "a calculated one from the Alexandria database"}, "values": {"band_gap_eV": 0.0}, "ground_state": {"method": "r²SCAN+rVV10", "program": "dft", "energy_above_hull_meV_per_atom": 10, "band_gap_eV": 0.0, "magnetic_order": "antiferromagnetic"}, "notes_on_the_results": {"notes": ["The remaining notes are on the crystal's structure and ground state.", "The ground state leaves out spin–orbit coupling, which is strong on Ru, and can change or remove the moments, and with them the order and any gap."]}, "run_times": {"this_property": ["HSE06 single point with band energies, 2 runs (24 atoms, 24 k-points, bands at 8 k-points, spin-polarised): 57 to 62 s each on 32 vCPUs (AMD EPYC).", "PBEsol+U single point, 4 runs (24 atoms, 9 k-points, spin-polarised): 23 to 30 s each on 4 vCPUs (Intel Xeon), summing to 1.7 min.", "PBEsol+U search for the lowest filling of the orbitals (24 atoms, 9 k-points, spin-polarised, light settings): 5.9 min on 4 vCPUs (Intel Xeon).", "Together these used 94 vCPU-minutes."]}}